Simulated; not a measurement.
{"formula": "VMoZn4", "space_group": "F-43m", "property": "magnetic moments under pressure", "method": {"name": "r²SCAN, from cells of slightly less and more volume with the shape and atoms relaxed, at 0 K", "program": "dft", "known_error": "In our tests of r²SCAN on three strongly magnetic metals, the net moment's fall with pressure was within 12% of the measured one in two of them, but three times too small in YFe₂, and in 29 crystals whose d ln m/d ln V was 1 or more, another meta-GGA found no magnetic order in half, and typically differed by a factor of two in the rest."}, "notes": ["The remaining notes are on the crystal's structure and ground state.", "r²SCAN can give a metal moments that are too large, or that the real one lacks, and can choose the wrong order."], "values": {"log_moment_slope_with_log_volume": 2.97, "hydrostatic_bulk_modulus_GPa": 128}, "structure": {"cell": {"a": 6.932}, "sites": [["V", "4a", 0, 0, 0], ["Mo", "4c", 0.25, 0.25, 0.25], ["Zn", "16e", 0.625, 0.625, 0.625]], "relaxed_in": "r²SCAN", "starting_structure": "a calculated one from the Alexandria database"}, "ground_state": {"method": "r²SCAN", "program": "dft", "energy_above_hull_meV_per_atom": 46, "magnetic_order": "ferrimagnetic"}, "notes_on_the_results": {"notes": ["With 2% less and more volume (steps of 0.02 in ln V), and the shape and atoms relaxed, in the same magnetic order, the pressure changes by +2.70 and −2.44 GPa, which is a bulk modulus of 128 GPa.", "The integral of the spin density's size, which is 0.67 μB per atom, changes by −6.12% when squeezed and by +5.78% when stretched, so d ln m/d ln V is 2.97. The net moment changes by −0.020 and +0.017 μB per formula unit."]}, "run_times": {"this_property": ["r²SCAN relaxation in a fixed cell, 3 runs (6 atoms, 1,024 k-points, spin-polarised): from 3 s (1 step) to 17 s (3 steps) on 16 vCPUs, summing to 24 s."]}}